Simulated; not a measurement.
{"subject": "Diffusion of one F adatom on bare cubic TaN(100), distorted", "series": ["Adatoms on bare cubic TaN(100), distorted, in which the adatom changes", "F adatoms on bare faces of compounds and semiconductors, in which the substrate changes"], "substrate": "The cell has Ta₄₈N₄₈ and one adatom, in 12.41 × 12.41 Å at 90°, and is 20.4 Å high. The slab was cut from the bulk crystal, with 3 atomic layers. The lowest is held at the bulk's places. The best arrangements from annealing with the learned potential PET-MAD-S were at most 0.01 eV lower in DFT. Its lattice constants are r²SCAN+rVV10's. Real cubic TaN has vacancies. This perfect, thin slab distorts, which in r²SCAN+rVV10 lifts one top N in four and lowers the energy by about 0.17 eV for each top Ta. That pattern is this cell's, not a measured one, and another functional or an adsorbate can change it. The clean slab was relaxed in each semilocal method, also from one random shake, which found nothing lower by over 0.02 eV.", "method": {"rev-vdW-DF2": "Plane-wave PAW in the DFT code, with a cutoff of 510 eV (the middle of a smooth one), 3 × 3 k-points centred on Γ, Gaussian smearing of 0.15 eV extrapolated to zero, and a dipole correction. Sites and saddles were run without spin, unless a test of each found a lower magnetic state. Each site and saddle is converged to 0.03 eV/Å on DFT's own forces, and each saddle's DFT curvature along its path is negative or nearly zero, unless a doubt says otherwise. Forces had an SCF tolerance of 1e-6 eV an atom, which is looser than the default. Each energy had the default, and the program's search for lower electronic states. In a magnetic slab that search keeps the order of the slab's moments.", "r²SCAN+rVV10": "Converged in the same way in the same cell, with a cutoff of 570 eV. Its points began at rev-vdW-DF2's, and it had no search of its own for other sites or paths.", "RPBE": "Converged in the same way in the same cell, with a cutoff of 510 eV. Its points began at rev-vdW-DF2's, and it had no search of its own for other sites or paths.", "search": "The learned potential PET-MAD-S v1.6.0 and then PET-OMAD-S v1.0.0, corrected to this case's 52 rev-vdW-DF2 points, proposed the structures. From 21 unlike places it found 2 sites and traced 5 paths between sites. Exchange with the surface's atoms isn't covered. Every energy here is DFT's, but which sites a saddle joins, and the stability of each point in other directions, rest on that corrected potential.", "left_out": "The energies have no zero-point or thermal part, and no spin–orbit coupling. The cell is neutral, and the surface has no defects but those named."}, "known_errors": ["Against 87 measured barriers on flat faces, mostly of metals, r²SCAN+rVV10's median error is 26% (0.08 eV), more often too high than too low, which misses our mark of 20%. Between cases that share an adatom or a substrate and differ by over 0.1 eV, it has the right order in 169 of 186 pairs, with a mean error of 47% of the mean difference. The measurements have errors too, and those of different laboratories sometimes differ severalfold. Only 9 of them aren't on metals (Ge(001), Si(001), TiO2(110), graphene), and there the median error is 31% (0.09 eV), or 26% in PBEsol.", "Against 26 measured adsorption energies of metal atoms, nearly all on metals, r²SCAN+rVV10's median error is 26% (0.53 eV; always guessing the measured median gives 15%), and it binds too strongly in 21. That misses our mark of 10%.", "A harder search from other starts, begun on another potential, was made for 19 random cases of this sort (4 slower ones, on the less symmetric faces above all, had not ended, and may do worse). It changed 1 of 18 barriers by over 0.03 eV (+0.12 eV), and 3 more had a value in only one of the searches. Rearranged structures are only met by chance, and it met one over 0.1 eV below the usual search's lowest in 4 of those cases. In one its lowest site was 0.1 eV (3%) lower.", "Thicker or wider slabs of this sort weren't tried with an adatom."], "meanings": "An adsorption energy is from the clean slab and the free atom, and is negative where the atom binds. A barrier for hopping is the highest saddle on the lowest route that was found from the adatom's lowest site to a copy of it, less that site's energy. A structure counts as rearranged, and not as a site, if an atom of the slab has left its place, or if the adatom lies over 2 Å below where it would touch the slab from above (by covalent radii).", "doubts": ["Some of these results are doubtful; see the notes after them."], "energies_eV": {"barrier for hopping, in the easiest direction": {"rev-vdW-DF2": 0.891, "r²SCAN+rVV10": 0.939, "RPBE": 0.957}, "barrier for hopping, in any other direction": {"rev-vdW-DF2": 1.076, "r²SCAN+rVV10": 1.135, "RPBE": 1.162}, "adsorption energy": {"rev-vdW-DF2": -5.912, "r²SCAN+rVV10": -5.927, "RPBE": -5.481}}, "agreement_between_methods": ["The barrier for hopping spans 0.066 eV among these 3 methods, or 7% of their mean size.", "The adsorption energy spans 0.446 eV among these 3 methods, or 8% of their mean size.", "They agree on the sign of each energy that more than one of them gives."], "rates_per_second": {"about": "At 25, 100, 250 and 400 °C, for crossing one copy of that saddle from the site that its barrier counts from, by transition-state theory with no tunnelling or recrossing. Every method takes rev-vdW-DF2's prefactors, which treat the adatom alone, on a held slab, as a quantum harmonic oscillator. The prefactors haven't been checked against measurements, and an error of 0.1 eV in a barrier changes a rate 49-fold at 25 °C and 5.6-fold at 400 °C.", "hopping, in the easiest direction": {"prefactor": "5.5e12, 5.2e12, 5.0e12, 4.9e12 (from vibrations of 4.8, 4.9 and 16.2 THz at the site, and 7.7 and 10.4 THz across the saddle)", "rev-vdW-DF2": "4.8e-3, 4.8e0, 1.3e4, 1.0e6", "r²SCAN+rVV10": "7.4e-4, 1.1e0, 4.5e3, 4.6e5", "RPBE": "3.7e-4, 6.2e-1, 3.0e3, 3.4e5", "fastest_over_slowest": "13, 7.8, 4.3, 3.1"}, "hopping, in any other direction": {"prefactor": "5.1e12, 4.8e12, 4.7e12, 4.6e12 (from vibrations of 4.8, 4.9 and 16.2 THz at the site, and 8.0 and 10.8 THz across the saddle)", "rev-vdW-DF2": "3.3e-6, 1.4e-2, 2.0e2, 4.0e4", "r²SCAN+rVV10": "3.3e-7, 2.3e-3, 5.4e1, 1.5e4", "RPBE": "1.2e-7, 9.8e-4, 3.0e1, 9.1e3", "fastest_over_slowest": "28, 15, 6.7, 4.4"}}, "routes_in_rev-vdW-DF2": {"barrier for hopping, in the easiest direction": "On the corrected potential the route has 4 moves, of 2.9, 3.0, 2.9 and 3.0 Å, and advances by (0.0, -6.2) Å.", "barrier for hopping, in any other direction": "On the corrected potential the route has 4 moves, of 2.9, 3.3, 2.9 and 3.3 Å, and advances by (12.4, 0.0) Å."}, "sites_and_saddles_in_rev-vdW-DF2": {"lowest site": {"nearest_neighbours_A": "1 Ta at 1.93", "height_over_the_clean_slab's_outermost_atom_A": 1.61, "most_displaced_atom_of_the_slab": "Ta, by 0.18 Å", "adatom's_Bader_charge_e": -0.69, "adatom's_Hirshfeld_moment_muB": 0.0, "change_in_the_work_function_eV": 0.27, "atoms_around_the_adatom_A": "F 0.00 0.00 0.00; Ta 0.16 0.00 -1.92; N 1.73 -1.52 -1.71; N -1.49 -1.51 -2.01; N 1.62 1.64 -1.79; N -1.47 1.63 -1.99; Ta 0.18 -2.98 -2.12; Ta -3.11 0.14 -2.11; Ta 3.12 0.08 -2.11; Ta 0.18 3.26 -2.11"}, "saddle of the hop in the easiest direction": {"energy_over_the_lowest_site_eV": 0.891, "nearest_neighbours_A": "2 Ta at 2.29", "height_over_the_clean_slab's_outermost_atom_A": 1.33, "most_displaced_atom_of_the_slab": "N, by 0.19 Å", "adatom's_Bader_charge_e": -0.76, "adatom's_Hirshfeld_moment_muB": 0.0, "change_in_the_work_function_eV": 0.21, "adatom's_rough_share_of_the_motion_along_the_path": 0.9, "atoms_around_the_adatom_A": "F 0.00 0.00 0.00; Ta -1.50 0.04 -1.73; Ta 1.51 -0.04 -1.73; N 0.02 1.69 -1.81; N -0.02 -1.69 -1.81; N 3.03 1.57 -1.43; N -3.03 -1.57 -1.43; N -3.11 1.53 -1.36; N 3.11 -1.53 -1.36; Ta -1.65 3.06 -1.82; Ta 1.65 -3.06 -1.82; Ta 1.66 3.20 -1.83; Ta -1.66 -3.20 -1.83; N 1.55 0.17 -3.90; N -1.55 -0.17 -3.90"}, "saddle of the hop in another direction": {"energy_over_the_lowest_site_eV": 1.076, "nearest_neighbours_A": "1 Ta at 2.28, 1 Ta at 2.29", "height_over_the_clean_slab's_outermost_atom_A": 1.43, "most_displaced_atom_of_the_slab": "N, by 0.34 Å", "adatom's_Bader_charge_e": -0.75, "adatom's_Hirshfeld_moment_muB": 0.0, "change_in_the_work_function_eV": 0.23, "adatom's_rough_share_of_the_motion_along_the_path": 0.94, "atoms_around_the_adatom_A": "F 0.00 0.00 0.00; Ta 1.36 0.00 -1.83; Ta -1.36 -0.06 -1.84; N 0.06 -1.72 -1.73; N -0.04 1.68 -1.78; N 3.06 1.55 -1.76; N -3.07 -1.56 -1.78; N -3.09 1.56 -1.79; N 3.12 -1.56 -1.79; Ta -1.51 -3.13 -1.95; Ta 1.51 3.16 -1.95; Ta -1.50 3.23 -1.95; Ta 1.56 -3.23 -1.96"}, "other site 1": {"energy_over_the_lowest_site_eV": 0.01, "nearest_neighbours_A": "1 Ta at 1.93", "height_over_the_clean_slab's_outermost_atom_A": 1.6, "most_displaced_atom_of_the_slab": "Ta, by 0.18 Å", "adatom's_Bader_charge_e": -0.69, "adatom's_Hirshfeld_moment_muB": 0.0, "change_in_the_work_function_eV": 0.27, "atoms_around_the_adatom_A": "F 0.00 0.00 0.00; Ta 0.15 0.04 -1.92; N 1.62 1.65 -1.72; N 1.71 -1.52 -1.77; N -1.47 -1.52 -1.99; N -1.49 1.62 -1.98; Ta 0.18 -3.04 -2.11; Ta -3.10 0.07 -2.11; Ta 3.11 0.12 -2.10; Ta 0.16 3.21 -2.11"}}, "clean_surface": {"work_function_eV": {"rev-vdW-DF2": 3.69, "r²SCAN+rVV10": 3.33, "RPBE": 3.24}, "top_layer's_d_band_centre_from_the_Fermi_level_eV": {"rev-vdW-DF2": {"Ta": 0.46}}, "largest_Hirshfeld_moment_of_an_atom_muB": {"rev-vdW-DF2": 0.0, "r²SCAN+rVV10": 0.34, "RPBE": 0.0}}, "free_atom": {"moment_muB": {"rev-vdW-DF2": 1.0, "r²SCAN+rVV10": 1.0, "RPBE": 1.0}}, "notes_on_the_results": {"doubts": ["For the lowest site and other site 1, the program warned in r²SCAN+rVV10 that it couldn't confirm the electronic state as the lowest.", "The clean slab is magnetic in r²SCAN+rVV10 (up to 0.34 μB on an atom), but not in rev-vdW-DF2 and RPBE. That magnetism may be an error of the functional, which its values then carry."]}, "run_times": ["r²SCAN+rVV10 relaxation of a clean slab (96 atoms): 7,028 s on 16 vCPUs (AMD EPYC).", "rev-vdW-DF2 relaxation of a clean slab, 2 runs (96 atoms): 578 to 790 s each on 16 vCPUs (AMD EPYC).", "search for sites and paths on the learned potential PET-MAD-S v1.6.0 (97 atoms): 414 s on 8 vCPUs (AMD EPYC).", "rev-vdW-DF2 single points that steer the search in the DFT code, 8 runs (97 atoms): 205 to 986 s each on 16 vCPUs (AMD EPYC, Intel Xeon, Intel Xeon 6975P-C, Intel Xeon Platinum 8375C).", "search for sites and paths on the learned potential PET-OMAD-S v1.0.0, corrected to the DFT points so far, 3 runs (97 atoms): 179 to 1,134 s each on 8 vCPUs (AMD EPYC, Intel Xeon).", "search for sites and paths on the learned potential PET-OMAD-S v1.0.0, corrected to the DFT points so far (97 atoms): 873 s on 16 vCPUs (AMD EPYC).", "rev-vdW-DF2 points that settle a minimum, and its search for lower states, in the DFT code, 2 runs (97 atoms): 1,147 to 1,969 s each on 16 vCPUs (AMD EPYC 9755, Intel Xeon).", "rev-vdW-DF2 points that settle a saddle, and its search for lower states, in the DFT code, 3 runs (97 atoms): 1,467 to 2,365 s each on 16 vCPUs (Intel Xeon, Intel Xeon 6975P-C, Intel Xeon Platinum 8488C).", "rev-vdW-DF2 single point of a clean slab, with the search for lower states, in the DFT code (96 atoms): 542 s on 16 vCPUs (AMD EPYC).", "rev-vdW-DF2 states of a free atom in the DFT code (1 atoms): 24 s on 8 vCPUs (AMD EPYC).", "rev-vdW-DF2 single points for the adatom's vibrations in the DFT code, 3 runs (97 atoms): 899 to 1,532 s each on 16 vCPUs (Intel Xeon).", "single point of the clean slab, with no result as it ran out of memory: 7,733 s on 16 vCPUs (Intel Xeon).", "r²SCAN+rVV10 single point of a clean slab, with the search for lower states, in the DFT code (96 atoms): 3,420 s on 32 vCPUs (Intel Xeon).", "r²SCAN+rVV10 states of a free atom in the DFT code (1 atoms): 36 s on 8 vCPUs (AMD EPYC).", "r²SCAN+rVV10 points that settle a minimum, and its search for lower states, in the DFT code, 2 runs (97 atoms): 3,921 to 4,302 s each on 32 vCPUs (AMD EPYC).", "r²SCAN+rVV10 points that settle a saddle, and its search for lower states, in the DFT code, 3 runs (97 atoms): 3,629 to 4,236 s each on 32 vCPUs (AMD EPYC).", "RPBE relaxation of a clean slab, 2 runs (96 atoms): 728 to 980 s each on 16 vCPUs (AMD EPYC).", "RPBE single point of a clean slab, with the search for lower states, in the DFT code (96 atoms): 894 s on 16 vCPUs (AMD EPYC).", "RPBE states of a free atom in the DFT code (1 atoms): 22 s on 8 vCPUs (AMD EPYC 9755).", "RPBE points that settle a minimum, and its search for lower states, in the DFT code, 2 runs (97 atoms): 2,543 to 4,167 s each on 16 vCPUs (AMD EPYC, Intel Xeon).", "RPBE points that settle a saddle, and its search for lower states, in the DFT code, 3 runs (97 atoms): 1,907 to 3,186 s each on 16 vCPUs (Intel Xeon, Intel Xeon 6975P-C)."]}